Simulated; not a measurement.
{"formula": "Li3CrO4Cl", "space_group": "P4/nmm", "property": "band gap", "method": {"name": "HSE06, without phonons or spin–orbit coupling, but for the values that name the coupling", "program": "dft", "known_error": "We have no test on chromates, and in our tests on 35 oxides of other early transition metals with wide gaps, HSE06 lay 1.0 eV above the measured edge of absorption on average."}, "notes": ["The chromate ion also absorbs light below this gap, by an excitation within the ion, so the gap is no edge of absorption."], "values": {"band_gap_eV": 3.98, "gap_type": "direct", "valence_top_at": "Γ", "conduction_bottom_at": "Γ", "least_direct_gap_eV": 3.98, "band_gap_with_spin_orbit_eV": 3.98}, "structure": {"origin_choice": 2, "cell": {"a": 6.71, "c": 4.783}, "sites": [["Li", "2c", 0.25, 0.25, 0.3452], ["Li", "4d", 0, 0, 0], ["Cr", "2b", 0.75, 0.25, 0.5], ["Cl", "2c", 0.25, 0.25, 0.8252], ["O", "8i", 0.25, 0.5548, 0.2924]], "relaxed_in": "r²SCAN", "starting_structure": "a calculated one from the Materials Project"}, "ground_state": {"method": "r²SCAN", "program": "dft", "energy_above_hull_meV_per_atom": 15, "band_gap_eV": 2.84, "magnetic_order": "none"}, "notes_on_the_results": {"notes": ["Spin–orbit coupling doesn't change the gap in r²SCAN on this structure, and so is taken not to change HSE06's."]}, "run_times": {"this_property": ["HSE06 single point with band energies (18 atoms, 54 k-points, bands at 5 k-points): 9 s on 16 vCPUs (AMD EPYC).", "r²SCAN+SOC single point with band energies (18 atoms, 48 k-points, with a search for the band edges over many further k-points): 10 s on 16 vCPUs (Intel Xeon).", "Together these used 5.1 vCPU-minutes.", "Of these, the runs added for a study of the band edges with spin–orbit coupling (methods run: r²SCAN+SOC) used 2.7 vCPU-minutes.", "A calculation may also rest on runs that weren't added for it."]}}